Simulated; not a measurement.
{"formula": "LaScNi2As2", "space_group": "P-3m1", "property": "relaxed structure and formation energy", "method": {"name": "r²SCAN", "program": "dft", "known_error": "On compounds other than oxides and halides in our tests, it missed measured formation enthalpies by 0.06 eV per atom and volumes by 1.6% on average. Its competing phases and elements may have used any of our builds. Put on one zero, their energies agreed within 0.13 meV per atom in nine of ten, but about one magnetic run in fifty ended in another state."}, "notes": ["A learned potential took the relaxation's first steps, and DFT finished it. No distortion of lower symmetry was looked for, except any that an order of spins or orbitals brings, so the crystal may be unstable against one.", "The hull is built from a list of measured and predicted phases of these elements, in the same method. Most of those were relaxed by a learned potential and then loosely by DFT, which in a few left the potential's cell as it was.", "In our tests the cohesive energies of 22 transition metals missed by 0.4 eV per atom on average, and a compound carries its elements' errors in proportion.", "The states at the Fermi level are averaged over about 0.1 eV.", "Our list of phases has no other structure of this formula, so none was compared."], "structure": {"cell": {"a": 4.08, "c": 7.477}, "sites": [["La", "1a", 0, 0, 0], ["Sc", "1b", 0, 0, 0.5], ["Ni", "2d", "1/3", "2/3", 0.2965], ["As", "2d", "1/3", "2/3", 0.7238]], "relaxed_in": "r²SCAN", "before_relaxation": {"source": "a calculated one from the Alexandria database", "space_group": "P-3m1", "cell": {"a": 4.131, "c": 7.367}, "sites": [["La", "1a", 0, 0, 0], ["Sc", "1b", 0, 0, 0.5], ["Ni", "2d", "1/3", "2/3", 0.3045], ["As", "2d", "1/3", "2/3", 0.7254]]}}, "values": {"formation_energy_eV_per_atom": -1.111, "energy_above_hull_meV_per_atom": 47, "cohesive_energy_eV_per_atom": 4.95, "band_gap_eV": 0.0, "states_at_fermi_level_per_eV_per_atom": 0.28, "unenhanced_sommerfeld_coefficient_mJ_per_K2_per_mol_of_atoms": 0.65, "density_g_per_cm3": 6.95, "volume_Å3_per_atom": 17.96, "magnetic_order": "none", "dimensions_of_bonding": 3, "is_polar": false, "nearest_neighbours_Å": {"Ni–As": 2.36, "Sc–Ni": 2.8, "La–As": 3.13}, "neighbours": {"La": "6 As at 3.13 Å, 6 Ni at 3.23 Å and 2 Sc at 3.74 Å [LaAs₆ octahedron, angles 81 to 99°]", "Sc": "6 Ni at 2.80 Å, 6 As at 2.89 Å and 2 La at 3.74 Å [ScAs₆ octahedron]", "Ni": "4 As (3 at 2.36 and 1 at 3.19 Å), 3 Sc at 2.80 Å and 3 La at 3.23 Å [NiAs₃ trigonal plane]", "As": "4 Ni (3 at 2.36 and 1 at 3.19 Å), 3 Sc at 2.89 Å and 3 La at 3.13 Å"}, "shortest_distances_of_other_pairs_Å": {"Ni–Ni": 3.85}, "lowest_mixture_of_other_formulas": [{"formula": "ScNiAs", "space_group": "Pnma", "share_of_atoms": 0.5, "formation_energy_eV_per_atom": -1.09, "structure_is_by_analogy": true}, {"formula": "LaAs", "space_group": "Fm-3m", "share_of_atoms": 0.333, "formation_energy_eV_per_atom": -1.838, "structure_is_from": "the Materials Project"}, {"formula": "Ni", "share_of_atoms": 0.167}], "energy_above_that_mixture_meV_per_atom": 47}, "notes_on_the_results": {"notes": ["Through its 6 As, La shares faces with 2 Sc, edges with 6 La and 6 Ni, and corners with 12 Sc and 12 Ni. Through its 6 As, Sc shares faces with 2 La and 6 Ni, edges with 6 Sc, and corners with 12 La and 6 Ni. Through its 4 As, Ni shares faces with 3 Sc, edges with 3 La and 3 Ni, and corners with 6 La, 3 Sc and 6 Ni (Ni–As–Ni 120°).", "The formation energy is relative to double hcp La, hcp Sc (ferromagnetic in r²SCAN, unlike the real metal; the moments lower that metal by about 40 meV per Sc atom), ferromagnetic fcc Ni and black As (not its usual form).", "No lower state came from starting with parallel spins.", "Its electrons could fill whole bands, but these overlap the next by at least 1.07 eV."]}, "run_times": {"relaxation_and_ground_state": ["The learned potential PET-OMat, first guess at the structure, which DFT may not use (6 atoms): 11 s on 4 vCPUs (AMD EPYC).", "r²SCAN single point, 5 runs (6 atoms): from 6 s (375 k-points, light settings) to 12 s (1,029 k-points) on 4 vCPUs (AMD EPYC), summing to 48 s.", "r²SCAN relaxation (6 atoms, 405 k-points, 7 steps): 16 s on 4 vCPUs (AMD EPYC).", "r²SCAN single point with band energies (6 atoms, 450 k-points, bands at 257 k-points): 21 s on 4 vCPUs (AMD EPYC).", "Together these used 6.4 vCPU-minutes."]}}